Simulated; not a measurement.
{"formula": "Cs4SrI6", "space_group": "R-3c", "property": "phonon spectrum", "method": {"name": "harmonic phonons by finite displacements in r²SCAN+rVV10", "program": "The DFT code for the forces and phonopy 4.13 for the interpolation, with our own scripts for the force constants and sums", "known_error": "In our tests of r²SCAN on insulators without moments, the highest optical frequency at Γ, without any longitudinal shift, was typically 1.3% from the measured one (91 crystals) and the entropy at 298 K 1.2% (62), with nine in ten within about 6 and 4%, but one soft polar mode was 30% too low."}, "notes": ["The force constants are from frozen waves at 4 distinct wavevectors, on a superlattice that is at least 20 Å across.", "The LO–TO splitting is from Born charges and ε∞ found by perturbation theory with r²SCAN.", "The optical frequencies at Γ are without the shift of the longitudinal modes.", "The sums over the modes are given whether or not the crystal survives to each temperature, and leave out anharmonicity and thermal expansion.", "An instability between the calculated wavevectors could be missed, as could a weak one to a uniform strain.", "The Debye temperature is that of a Debye spectrum with the same mean frequency, and can lie far from the usual one, which rests on the sound waves.", "The dispersion's lines are in the reciprocal axes of the conventional cell, and run from Γ up to the wave that doubles the primitive cell. A point with * is interpolated, which is least sure for the lowest branches, and can make a real mode imaginary. At ζ = 0 the longitudinal modes have their shift for that direction.", "Wavevectors q are in the reciprocal axes of the conventional cell.", "The values leave out spin–orbit coupling.", "The remaining notes are on the crystal's structure and ground state.", "The gap of a halide in r²SCAN+rVV10 is typically 25 to 35% too narrow, by our tests.", "With spin–orbit coupling a gap in r²SCAN+rVV10 is usually too narrow, so it needn't be nearer the real one than the gap without."], "caution": "The crystal's structure or ground state is in some doubt; see the notes after the results.", "structure": {"cell": {"a": 14.546, "c": 18.325}, "sites": [["Cs", "6a", 0, 0, 0.25], ["Cs", "18e", 0.3791, 0, 0.25], ["Sr", "6b", 0, 0, 0], ["I", "36f", 0.0316, 0.1969, 0.3965]], "relaxed_in": "r²SCAN+rVV10", "starting_structure": "a calculated one from the Alexandria database"}, "values": {"has_imaginary_modes": false, "highest_frequency_cm-1": 139, "optical_frequencies_at_gamma_cm-1": [16, 16, 32, 32, 34, 34, 35, 36, 36, 36, 38, 39, 39, 40, 40, 42, 45, 45, 46, 46, 49, 51, 51, 51, 53, 54, 54, 54, 55, 55, 57, 59, 60, 60, 60, 60, 62, 62, 62, 62, 64, 64, 67, 68, 71, 71, 72, 72, 72, 77, 77, 82, 82, 82, 85, 89, 91, 125, 125, 128, 129, 129, 131], "highest_longitudinal_frequency_at_gamma_cm-1": 139, "frequencies_at_zone_boundary_cm-1": {"q = (1/2, 0, 1/2)": [17, 17, 18, 18, 28, 28, 30, 30, 33, 33, 35, 35, 37, 37, 38, 38, 41, 41, 44, 44, 47, 47, 48, 48, 50, 50, 50, 50, 52, 52, 54, 54, 55, 55, 57, 57, 60, 60, 62, 62, 63, 63, 66, 66, 68, 68, 69, 69, 71, 71, 71, 71, 79, 79, 80, 80, 86, 86, 90, 90, 128, 128, 129, 129, 135, 135], "q = (0, 1/2, 1)": [18, 21, 21, 26, 28, 28, 29, 29, 30, 33, 35, 38, 39, 39, 39, 40, 42, 42, 42, 44, 45, 45, 47, 47, 48, 49, 50, 50, 51, 52, 53, 54, 56, 57, 57, 59, 59, 60, 61, 61, 61, 63, 65, 66, 66, 68, 68, 71, 71, 71, 72, 74, 74, 78, 78, 82, 83, 89, 90, 90, 126, 127, 129, 132, 137, 137], "q = (0, 0, 3/2)": [22, 22, 22, 22, 29, 29, 30, 30, 30, 30, 32, 32, 41, 41, 41, 41, 41, 41, 45, 45, 45, 45, 48, 48, 50, 50, 50, 50, 53, 53, 56, 56, 56, 56, 56, 56, 61, 61, 61, 61, 64, 64, 64, 64, 65, 65, 68, 68, 71, 71, 71, 71, 78, 78, 78, 78, 84, 84, 90, 90, 132, 132, 132, 132, 134, 134]}, "dispersion_cm-1": {"(ζ, 0, 0)": {"ζ = 0": [0, 0, 0, 16, 16, 32, 32, 34, 34, 35, 36, 37, 37, 38, 39, 39, 40, 40, 42, 45, 45, 46, 47, 49, 51, 51, 51, 53, 54, 55, 55, 55, 56, 57, 59, 60, 60, 60, 60, 62, 62, 62, 63, 64, 67, 67, 68, 71, 71, 72, 72, 77, 77, 80, 82, 82, 82, 85, 89, 91, 125, 128, 128, 129, 131, 138], "ζ = 3/4*": [20, 21, 22, 24, 26, 27, 29, 30, 32, 34, 35, 35, 38, 39, 39, 41, 41, 42, 42, 43, 44, 46, 46, 47, 48, 50, 50, 51, 52, 52, 54, 55, 56, 57, 57, 59, 59, 60, 60, 61, 62, 63, 63, 65, 66, 67, 69, 70, 71, 71, 72, 73, 75, 77, 80, 81, 82, 88, 90, 90, 127, 129, 130, 132, 135, 136], "ζ = 3/2": [18, 21, 21, 26, 28, 28, 29, 29, 30, 33, 35, 38, 39, 39, 39, 40, 42, 42, 42, 44, 45, 45, 47, 47, 48, 49, 50, 50, 51, 52, 53, 54, 56, 57, 57, 59, 59, 60, 61, 61, 61, 63, 65, 66, 66, 68, 68, 71, 71, 71, 72, 74, 74, 78, 78, 82, 83, 89, 90, 90, 126, 127, 129, 132, 137, 137]}, "(ζ, ζ, 0)": {"ζ = 0": [0, 0, 0, 16, 16, 32, 32, 34, 34, 35, 36, 37, 37, 38, 39, 39, 40, 40, 42, 45, 45, 46, 47, 49, 51, 51, 51, 53, 54, 55, 55, 55, 56, 57, 59, 60, 60, 60, 60, 62, 62, 62, 63, 64, 67, 67, 68, 71, 71, 72, 72, 77, 77, 80, 82, 82, 82, 85, 89, 91, 125, 128, 128, 129, 131, 138], "ζ = 1/3*": [16, 18, 20, 25, 26, 26, 29, 31, 33, 33, 35, 36, 37, 38, 39, 40, 41, 42, 43, 44, 44, 46, 47, 48, 48, 49, 50, 51, 52, 52, 54, 56, 56, 56, 57, 58, 59, 60, 61, 62, 63, 63, 64, 65, 66, 67, 68, 70, 71, 72, 72, 75, 75, 79, 79, 82, 83, 88, 90, 90, 127, 128, 128, 131, 135, 137], "ζ = 1/2": [18, 21, 21, 26, 28, 28, 29, 29, 30, 33, 35, 38, 39, 39, 39, 40, 42, 42, 42, 44, 45, 45, 47, 47, 48, 49, 50, 50, 51, 52, 53, 54, 56, 57, 57, 59, 59, 60, 61, 61, 61, 63, 65, 66, 66, 68, 68, 71, 71, 71, 72, 74, 74, 78, 78, 82, 83, 89, 90, 90, 126, 127, 129, 132, 137, 137]}, "(0, 0, ζ)": {"ζ = 0": [0, 0, 0, 16, 16, 32, 32, 34, 34, 35, 36, 37, 37, 38, 39, 39, 40, 40, 42, 45, 45, 46, 46, 49, 51, 51, 51, 54, 55, 55, 55, 55, 55, 57, 60, 60, 60, 60, 60, 62, 62, 62, 62, 64, 64, 67, 67, 71, 71, 72, 72, 72, 77, 77, 82, 82, 85, 89, 91, 94, 125, 125, 129, 129, 131, 139], "ζ = 3/4*": [17, 17, 23, 23, 28, 28, 28, 29, 32, 34, 36, 36, 38, 38, 38, 40, 40, 42, 44, 44, 45, 46, 46, 46, 49, 49, 52, 52, 52, 52, 54, 54, 55, 56, 57, 57, 59, 59, 61, 61, 61, 63, 66, 66, 68, 68, 69, 69, 71, 71, 71, 73, 76, 76, 81, 81, 82, 89, 90, 91, 127, 127, 131, 132, 132, 137], "ζ = 3/2": [22, 22, 22, 22, 29, 29, 30, 30, 30, 30, 32, 32, 41, 41, 41, 41, 41, 41, 45, 45, 45, 45, 48, 48, 50, 50, 50, 50, 53, 53, 56, 56, 56, 56, 56, 56, 61, 61, 61, 61, 64, 64, 64, 64, 65, 65, 68, 68, 71, 71, 71, 71, 78, 78, 78, 78, 84, 84, 90, 90, 132, 132, 132, 132, 134, 134]}}, "density_of_states": {"bin_width_cm-1": 10, "percent_of_modes": [0, 4, 6, 13, 17, 17, 15, 11, 6, 2, 0, 0, 4, 5]}, "mean_frequency_cm-1": 60, "mean_frequency_by_element_cm-1": {"Cs": 51, "Sr": 109, "I": 59}, "debye_temperature_of_the_mean_frequency_K": 116, "widest_gap_cm-1": 31, "branch_groups": [{"branches": 60, "range_cm-1": [0, 94], "kinetic_energy_percent": {"I": 58, "Cs": 40}}, {"branches": 6, "range_cm-1": [125, 139], "kinetic_energy_percent": {"Sr": 75, "I": 23}}], "zero_point_energy_meV_per_atom": 11.2, "vibrational_free_energy_meV_per_atom": {"50 K": 8, "100 K": -6, "200 K": -48, "298 K": -103, "600 K": -317, "1000 K": -660}, "vibrational_entropy_J_per_K_mol_atoms": {"50 K": 17.2, "100 K": 32.1, "200 K": 48.7, "298 K": 58.6, "600 K": 75.9, "1000 K": 88.6}, "isochoric_heat_capacity_J_per_K_mol_atoms": {"50 K": 19.3, "100 K": 23.2, "200 K": 24.5, "298 K": 24.7, "600 K": 24.9, "1000 K": 24.9}, "isochoric_specific_heat_at_298_K_J_per_g_K": 0.197, "mean_on_site_force_constant_N_per_m": {"Cs": 23, "Sr": 69, "I": 30}, "rms_displacement_along_one_axis_at_298_K_Å": {"Cs": 0.194, "Sr": 0.149, "I": 0.18}, "rms_displacement_along_one_axis_at_0_K_Å": {"Cs": 0.054, "Sr": 0.049, "I": 0.053}, "rms_displacement_by_axis_at_298_K_Å": {"Cs": {"c": 0.183, "perpendicular to c": 0.199}, "Sr": {"c": 0.144, "perpendicular to c": 0.152}, "I": {"c": 0.178, "perpendicular to c": 0.181}}}, "ground_state": {"method": "r²SCAN+rVV10", "program": "dft", "energy_above_hull_meV_per_atom": 4, "magnetic_order": "none"}, "notes_on_the_results": {"notes": ["The zone's boundary is listed only where a wave doubles the cell. The softest mode there has 49% of its kinetic energy on I and 46% on Cs. Cs moves furthest.", "The remaining notes are on the crystal's structure and ground state.", "The ground state's band edges weren't searched for again with spin–orbit coupling, so its gap with that may be too wide."]}, "run_times": {"this_property": ["r²SCAN+rVV10 single point (22 atoms, 16 k-points): 71 s on 4 vCPUs (Intel Xeon).", "r²SCAN+rVV10 single point, 56 runs: from 10 s (22 atoms, 16 k-points) to 91 s (44 atoms, 8 k-points) on 16 vCPUs, summing to 38 min.", "r²SCAN DFPT permittivity and Born charges with their ground state (22 atoms, 3×3×3 k-mesh, further k-points of its own for the field's response): 59 s on 16 vCPUs (Intel Xeon).", "phonopy, phonon spectrum and thermal properties from given force constants (22 atoms): 4 s on 4 vCPUs (AMD EPYC).", "phonopy, phonon density of states from given force constants (22 atoms): 2 s on 4 vCPUs (AMD EPYC).", "phonopy, phonon dispersion from given force constants (22 atoms): 1 s on 4 vCPUs (AMD EPYC).", "Together these used 11 vCPU-hours."]}}